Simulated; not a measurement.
{"series": "Fe adatoms on Si(111), with different endings", "what_changes": "the surface's ending", "about": "These values are gathered from the members' own records, and the series may have further members that aren't given here. A pair of members is compared in the methods that have both. The methods disagree on it if two put it in opposite orders, each by more than any stated margin, and it's otherwise too close to tell if one is within that margin. Signs are counted likewise. A percentage is null where the mean size is within the margin. Agreement between methods doesn't show that they're right.", "quantities": [{"quantity": "adsorption energy, in eV", "methods_and_checks": ["Plane-wave PAW in the DFT code. Sites and paths were searched on a learned potential that was corrected to each member's first method, and were converged in every semilocal one, while any hybrid's values are single points. An adsorption energy is from the clean slab and the free atom, and is negative where the atom binds. Against 26 measured adsorption energies of metal atoms, nearly all on metals, r²SCAN+rVV10's median error is 26% (0.53 eV; always guessing the measured median gives 15%), and it binds too strongly in 21. That misses our mark of 10%."], "members": [{"member": "Si(111), with one CH₃ on each top Si atom", "note": "Its own record lists a doubt, and the adatom is only metastable on the surface. A rearranged structure has an adsorption energy of -3.26 eV in r²SCAN+rVV10. The search's lowest site opens no bond of the surface's caps. A separate start, with the atom inside one of the surface's bonds to H, ended with one C–H bond open, 1.69 eV higher in r²SCAN+rVV10. That is only a local minimum, and other such structures, which can be far lower, weren't sought.", "r²SCAN+rVV10": -2.653, "HSE06+D3(BJ)": -1.469}, {"member": "Si(111), with one Cl on each top Si atom", "note": "Its own record lists a doubt, and the adatom is only metastable on the surface. A rearranged structure has an adsorption energy of -3.25 eV in r²SCAN+rVV10.", "r²SCAN+rVV10": -2.877, "rev-vdW-DF2": -2.972, "PBEsol": -3.878, "HSE06+D3(BJ)": -1.766}, {"member": "Si(111), with one F on each top Si atom", "note": "Its own record lists a doubt, and the adatom is only metastable on the surface. A rearranged structure has an adsorption energy of -3.12 eV in r²SCAN+rVV10.", "r²SCAN+rVV10": -2.844, "rev-vdW-DF2": -3.036, "PBEsol": -3.991, "HSE06+D3(BJ)": -1.59}, {"member": "Si(111), with one H on each top Si atom", "note": "Its own record lists a doubt, and the adatom is only metastable on the surface. A rearranged structure has an adsorption energy of -3.21 eV in r²SCAN+rVV10. The search's lowest site opens no bond of the surface's caps. A separate start, with the atom inside one of the surface's bonds to H, ended with one Si–H bond open, 1.32 eV higher in r²SCAN+rVV10. That is only a local minimum, and the search itself converged a lower one with such a bond open, 0.82 eV above its lowest site.", "r²SCAN+rVV10": -2.591, "rev-vdW-DF2": -2.795, "PBEsol": -3.728, "HSE06+D3(BJ)": -1.408}], "agreement": {"margin": 0.02, "all methods": {"on_each_member's_sign": {"agree": 4, "disagree": 0}, "on_each_pair's_order": {"agree": 5, "disagree": 1}}, "HSE06+D3(BJ) against r²SCAN+rVV10": {"on_each_member's_sign": {"agree": 4, "disagree": 0}, "on_each_pair's_order": {"agree": 6, "disagree": 0}, "mean_difference": 1.18, "mean_absolute_difference_as_percent_of_the_mean_size": 43.2, "mean_absolute_difference_in_changes_between_members_as_percent_of_their_mean_size": 41.0}, "rev-vdW-DF2 against r²SCAN+rVV10": {"on_each_member's_sign": {"agree": 3, "disagree": 0}, "on_each_pair's_order": {"agree": 2, "disagree": 1}, "mean_difference": -0.164, "mean_absolute_difference_as_percent_of_the_mean_size": 5.9, "mean_absolute_difference_in_changes_between_members_as_percent_of_their_mean_size": 38.1}, "PBEsol against r²SCAN+rVV10": {"on_each_member's_sign": {"agree": 3, "disagree": 0}, "on_each_pair's_order": {"agree": 2, "disagree": 1}, "mean_difference": -1.1, "mean_absolute_difference_as_percent_of_the_mean_size": 39.5, "mean_absolute_difference_in_changes_between_members_as_percent_of_their_mean_size": 51.0}}}]}